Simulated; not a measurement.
{"formula": "K3NaCu2H6", "space_group": "P-3m1", "property": "band gap", "method": {"name": "HSE06, without phonons or spin–orbit coupling, but for the values that name the coupling", "program": "dft", "known_error": "In our tests on 80 compounds of Cu or Ag, HSE06 missed the measured gap by 0.35 eV on average, and was usually too narrow."}, "structure": {"cell": {"a": 5.882, "c": 6.975}, "sites": [["K", "1a", 0, 0, 0], ["K", "2d", "1/3", "2/3", 0.2966], ["Na", "1b", 0, 0, 0.5], ["Cu", "2d", "1/3", "2/3", 0.7297], ["H", "6i", 0.1773, 0.8227, 0.7203]], "relaxed_in": "r²SCAN", "starting_structure": "a calculated one from the Alexandria database"}, "values": {"band_gap_eV": 2.62, "gap_type": "indirect", "valence_top_at": "M", "conduction_bottom_at": "Γ", "least_direct_gap_eV": 2.74, "least_direct_gap_at": "Γ", "band_gap_with_spin_orbit_eV": 2.61}, "ground_state": {"method": "r²SCAN", "program": "dft", "energy_above_hull_meV_per_atom": 52, "band_gap_eV": 1.68, "magnetic_order": "none"}, "notes_on_the_results": {"notes": ["The gap with spin–orbit coupling is HSE06's, less the 0.01 eV that the coupling takes from the gap in r²SCAN on this structure."]}, "run_times": {"this_property": ["HSE06 single point with band energies (12 atoms, 4×4×4 k-mesh, bands at 2 k-points): 20 s on 16 vCPUs (Intel Xeon).", "r²SCAN+SOC single point with band energies (12 atoms, 4×4×4 k-mesh, with a search for the band edges over many further k-points): 11 s on 16 vCPUs (Intel Xeon).", "Together these used 8.3 vCPU-minutes.", "Of these, the runs added for a study of the band edges with spin–orbit coupling (methods run: r²SCAN+SOC) used 2.9 vCPU-minutes.", "A calculation may also rest on runs that weren't added for it."]}}